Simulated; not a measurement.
{"formula": "VMn2Ru3", "space_group": "P4/mmm", "property": "altermagnetism and spin splitting", "method": {"name": "r²SCAN", "program": "dft", "known_error": "Its classing of a given order agreed with a second analysis for all 137 antiferromagnets in our tests, so it is as sure as the calculated order and structure."}, "notes": ["The remaining notes are on the crystal's structure and ground state.", "r²SCAN can give a metal moments that are too large, or that the real one lacks, and can choose the wrong order.", "r²SCAN's large moments on Mn made several metals' volumes over 5% too large in our tests."], "values": {"is_altermagnet": false, "largest_spin_moment_within_a_sphere_μB": 3.56}, "structure": {"cell": {"a": 3.006, "c": 8.969}, "sites": [["V", "1a", 0, 0, 0], ["Mn", "2g", 0, 0, 0.3359], ["Ru", "1d", 0.5, 0.5, 0.5], ["Ru", "2h", 0.5, 0.5, 0.159]], "relaxed_in": "r²SCAN", "starting_structure": "a calculated one from the Alexandria database"}, "ground_state": {"method": "r²SCAN", "program": "dft", "energy_above_hull_meV_per_atom": 0, "magnetic_order": "antiferromagnetic"}, "notes_on_the_results": {"notes": ["In the calculated order, spins are parallel out to 5.17 Å, and opposed in 1/5 of the Mn–Mn pairs at 6.01 Å and in none at 6.69 Å. The real crystal's pattern can be another.", "It isn't an altermagnet, since a translation takes one spin's atoms to the other's, which makes the two spins' bands the same at every k-point. None of the orders that were searched is one."]}}